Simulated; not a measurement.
{"formula": "MgSnTe2", "space_group": "P3m1", "property": "band gap under pressure", "method": {"name": "r²SCAN+rVV10, from cells of slightly less and more volume with the shape and atoms relaxed, at 0 K", "program": "dft", "known_error": "In our tests of r²SCAN on nine mostly stiff crystals without moments, the gap's dE/d ln V was on average 1.0 eV from the measured one and its dE/dP 7 meV per GPa, though a soft crystal's error per GPa can be many times that."}, "notes": ["Its molecules, chains or layers are only weakly bound to one another, so the modulus, and any slope per GPa, is rough.", "The slopes leave out spin–orbit coupling, which can change them.", "The remaining notes are on the crystal's structure and ground state.", "The gap in r²SCAN+rVV10 is typically 20 to 30% too narrow, by our tests.", "With spin–orbit coupling a gap in r²SCAN+rVV10 is usually too narrow, so it needn't be nearer the real one than the gap without."], "caution": "Some of these results are doubtful; see the notes after them.", "values": {"gap_slope_with_pressure_meV_per_GPa": -26.3, "gap_slope_with_log_volume_eV": 0.94, "least_direct_gap_slope_with_log_volume_eV": 1.48, "hydrostatic_bulk_modulus_GPa": 35.7}, "structure": {"cell": {"a": 4.5, "c": 7.692}, "sites": [["Mg", "1a", 0, 0, 0], ["Sn", "1b", "1/3", "2/3", 0.4368], ["Te", "1a", 0, 0, 0.6367], ["Te", "1c", "2/3", "1/3", 0.1336]], "relaxed_in": "r²SCAN+rVV10", "starting_structure": "a calculated one from the Alexandria database"}, "ground_state": {"method": "r²SCAN+rVV10", "program": "dft", "energy_above_hull_meV_per_atom": 62, "band_gap_eV": 1.54, "band_gap_with_spin_orbit_eV": 1.35, "magnetic_order": "none"}, "notes_on_the_results": {"notes": ["With 2% less and more volume (steps of 0.02 in ln V), and the shape and atoms relaxed, the pressure changes by +0.75 and −0.68 GPa, which is a bulk modulus of 35.7 GPa. Each 1% of volume changes a by 0.30% and c by 0.39%.", "The r²SCAN+rVV10 gap changes by −20 meV when squeezed and by +18 meV when stretched, so dE/d ln V is 0.94 eV and dE/dP is −26.3 meV per GPa.", "The least direct gap changes by −31 meV when squeezed and by +28 meV when stretched, so its dE/d ln V is 1.48 eV and its dE/dP is −41.3 meV per GPa.", "A slope of under 1 eV in the volume is within the method's error, so even its sign is unsure."]}, "run_times": {"this_property": ["r²SCAN+rVV10 relaxation in a fixed cell, 5 runs (4 atoms, 375 k-points): from 16 s (1 step) to 43 s (4 steps) on 4 vCPUs (Intel Xeon), summing to 2.3 min.", "r²SCAN+rVV10 single point with band energies, 3 runs (4 atoms, 75 k-points, bands at 49 k-points): 13 to 14 s each on 4 vCPUs (Intel Xeon), summing to 40 s.", "Together these used 12 vCPU-minutes."]}}